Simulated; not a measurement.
{"formula": "SrLaMg2", "space_group": "Fm-3m", "property": "plasma frequency and Fermi velocity", "method": {"name": "r²SCAN", "program": "The DFT code and BoltzTraP2 26.3.1", "known_error": "In our tests on 28 metals, its plasma frequencies missed the measured ones by 13% in the median and were mostly too high, most of all in the magnets Fe and FeSn, at 1.7 and 2.6 times the measured."}, "notes": ["BoltzTraP2 interpolated the bands from 897 irreducible k-points. The sums over the Fermi surface are at 300 K, without spin–orbit coupling. The plasma frequency is Drude's, unscreened. All electrons are taken to have one mean free path λ, which isn't calculated. Correlations that make electrons heavier are left out."], "caution": "The crystal's structure or ground state is in some doubt; see the notes after the results.", "values": {"plasma_frequency_eV": 3.49, "rms_fermi_velocity_1e5_m_per_s": 4.25, "resistivity_times_mean_free_path_1e-16_ohm_m2": 17.8}, "structure": {"cell": {"a": 8.165}, "sites": [["Sr", "4a", 0, 0, 0], ["La", "4b", 0.5, 0.5, 0.5], ["Mg", "8c", 0.25, 0.25, 0.25]], "relaxed_in": "r²SCAN", "starting_structure": "a calculated one from the Alexandria database"}, "ground_state": {"method": "r²SCAN", "program": "dft", "energy_above_hull_meV_per_atom": 51, "magnetic_order": "none"}, "notes_on_the_results": {"notes": ["On their own k-mesh, these sums have 0.88 states per eV and atom at the Fermi level.", "The remaining notes are on the crystal's structure and ground state.", "Another structure of this formula, one from Alexandria in space group P4/mmm, lies 15 meV per atom below the crystal."]}, "run_times": {"this_property": ["r²SCAN single point with band energies, 8 runs (4 atoms, 7×7×7 k-mesh): from 5 s (bands at 29 k-points) to 19 s (bands at 320 k-points) on 4 vCPUs (Intel Xeon), summing to 1.8 min.", "r²SCAN single point with band energies (4 atoms, 7×7×7 k-mesh, bands at 897 k-points): 8 s on 16 vCPUs (Intel Xeon).", "BoltzTraP2, band interpolation and Boltzmann transport, 5 runs (4 atoms, 4 bands): from 4 s (29 irreducible k-points) to 14 s (897 irreducible k-points) on 4 vCPUs (Intel Xeon), summing to 32 s.", "Together these used 11 vCPU-minutes."]}}